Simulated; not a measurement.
{"formula": "LaAu2Ga3", "space_group": "P6/mmm", "property": "Mössbauer parameters", "of": {"nucleus": "197Au"}, "method": {"name": "r²SCAN", "program": "dft", "known_error": "Those of linear gold(I) were 11 to 38% too small, and those of square-planar gold(III) up to 1.9 mm/s off, most of all where the measured one is near zero."}, "notes": ["Spin–orbit coupling is left out, which can move the gradients at and beside Au. In our tests it moved some heavy elements' by next to nothing, and Bi's in Bi₂Se₃ by over half.", "The line was fitted to shifts from −1.47 to +2.45 mm/s, so one outside that range may be further off."], "structure": {"cell": {"a": 5.6, "c": 4.38}, "sites": [["La", "1a", 0, 0, 0], ["Au", "2c", "1/3", "2/3", 0], ["Ga", "3g", 0.5, 0, 0.5]], "relaxed_in": "r²SCAN", "starting_structure": "a calculated one from the Alexandria database"}, "values": {"sites": {"Au": {"isomer_shift_mm_per_s": null, "quadrupole_splitting_mm_per_s": -1.42, "Vzz_1e21_V_per_m2": -13.4, "asymmetry": 0, "Vzz_axis": "along c"}}}, "ground_state": {"method": "r²SCAN", "program": "dft", "energy_above_hull_meV_per_atom": 104, "magnetic_order": "none"}, "notes_on_the_results": {"notes": ["The parameters are for atoms at rest. Velocities are for the γ ray of 77.3 keV. The splitting has the sign of eQVzz, for the ground level's tabulated quadrupole moment Q of +547 mb (Stone, IAEA, INDC(NDS)-0833, 2021).", "At Au the isomer shift comes out as +3.86 mm/s.", "By Löwdin's projections in the DFT code, Au's d orbitals hold 9.57 electrons, and dxy + dx²−y² − (dxz + dyz)/2 − dz² is +0.05, with z along the axis of Vzz. These counts move charge from anions to cations, so they compare only between sites with like neighbours, and to about 0.03 electron. A positive imbalance makes Vzz more positive, but uneven p orbitals, which aren't counted, often outweigh it.", "The isomer shift is against a source in Pt, from the density at the nucleus by a straight line that is fitted to the measured shifts of 12 sites. It misses those by nearly a fifth of their range, so the shift isn't given as a value."]}, "run_times": {"this_property": ["r²SCAN single point with electric field gradients (6 atoms, 4,275 k-points): 60 s on 4 vCPUs (Intel Xeon).", "r²SCAN single point with electric field gradients on a coarser k-mesh as a check (6 atoms, 2,160 k-points): 50 s on 4 vCPUs (Intel Xeon).", "r²SCAN single point (6 atoms, 891 k-points): 32 s on 4 vCPUs (Intel Xeon).", "Together these used 9.5 vCPU-minutes."]}}